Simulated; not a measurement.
{"material": "amorphous Ti₈₄Te₁₆ oxide", "family": "optical oxide films and glasses", "design": {"base": "Ti", "second": "Te", "second_percent": 16, "third": null, "third_percent": 0, "fourth": null, "fourth_percent": 0}, "nominal_atomic_percent": {"O": 66.67, "Te": 5.33, "Ti": 28.0}, "method": "One cell of this glass, which learned potentials quenched from the melt and DFT then relaxed. One cell's values scatter about the glass's. Springs kept the hot anions from pairing. So fast a quench leaves more disorder than a real glass has, and the composition may really crystallise or unmix. VASP then calculated the cells in r²SCAN+rVV10 at one k-point, without spin. A learned potential proposes how the ions follow a strain or a field, and directions in which it slides are pinned. That can leave one cell's modulus a fifth too high. The moduli are Voigt's averages, an upper bound. Neighbours are counted within 1.32 times the cation's usual distance to its three nearest anions, and their means are over the cations. The mean bond length averages each kind of bond's median. The formation energy is from the elements' crystals and molecules, with no correction. The electrons' responses are plain r²SCAN's. The spectrum is of independent electrons on a finer mesh, with the empty bands raised by HSE06's shift. Tauc's line is fitted where α is 30,000 to 200,000 per cm, and no gap is given where it ends well below the cells' lowest transitions. The index is at 633 nm, from ε∞ in a finite field, with that spectrum's dispersion.", "check_against_measurements": {"summary": "Against measurements on dense films and bulk glasses of oxides and oxynitrides, this method's mean error, and its root-mean-square error in a change, were: density 1% low and 5% (45 cases); Young's modulus 18% low and 21% (29 cases); index 1% high and 3% (34 cases); dielectric constant κ 3% low and 37% (76 cases); Tauc gap 13% low and 23% (31 cases, and 1 with no value). Over amorphous materials of all sorts, they were 1% high and 2% for 50 bond lengths, and 1% high and 13% for 53 coordination numbers. No formation energy or thermal conductivity was compared.", "properties": {"density": {"bar": "met", "least_change_taken_as_resolved": "12%"}, "Young's modulus": {"bar": "missed, with an error in a change of 21% (23% among films), against a bar of 11% and 64% for predicting no change", "least_change_taken_as_resolved": "26%"}, "refractive index": {"bar": "missed, with an error in a change of 4.1% among films, against a bar of 3.5% and 19% for predicting no change", "least_change_taken_as_resolved": "7%"}, "dielectric constant κ": {"bar": "missed, with an error in a change of 37% (45% among films), against a bar of 15% and 90% for predicting no change", "least_change_taken_as_resolved": "57%"}, "Tauc gap": {"bar": "missed, with an error in a change of 23%, against a bar of 9% and 39% for predicting no change", "least_change_taken_as_resolved": "26%"}, "mean bond length": {"bar": "missed, with an error in a change of 2.7% among films, against a bar of 2% and 22% for predicting no change", "least_change_taken_as_resolved": "4%"}, "mean coordination number": {"bar": "missed, with an error in a change of 13% (15% among films), against a bar of 10% and 69% for predicting no change", "least_change_taken_as_resolved": "17%"}}}, "atoms_in_the_cell": {"O": 66, "Te": 5, "Ti": 28}, "density_g_per_cm3": 4.19, "youngs_modulus_gpa": 96.938, "mean_coordination": 5.273, "mean_bond_length_angstrom": 1.938, "formation_energy_ev_per_atom": -2.942, "static_dielectric_constant": 27.212, "refractive_index": 2.381, "tauc_gap_ev": 3.712, "bulk_modulus_gpa": 84.638, "shear_modulus_gpa": 37.024, "electronic_dielectric_constant": 5.31, "hse06_gap_between_levels_at_gamma_ev": 3.576, "failures": [], "structure_from_the_learned_potential": {"cubic_cell_side_angstrom": 10.631, "positions_angstrom": {"O": [[6.448, 4.753, 7.74], [4.55, 10.406, 0.408], [0.424, 5.8, 2.623], [9.431, 5.502, 4.549], [1.75, 7.232, 4.821], [9.703, 1.483, 10.414], [2.995, 4.937, 8.32], [4.834, 5.145, 10.161], [2.184, 0.339, 1.25], [10.178, 0.047, 1.617], [2.703, 10.308, 8.694], [5.332, 7.923, 1.539], [7.525, 0.438, 1.416], [3.951, 4.752, 5.726], [8.547, 5.668, 8.697], [2.315, 4.786, 3.583], [4.229, 6.926, 3.982], [7.944, 3.744, 5.928], [0.839, 3.844, 5.39], [6.822, 6.937, 10.366], [0.464, 3.408, 1.498], [2.89, 2.21, 4.51], [1.051, 8.477, 1.783], [2.316, 2.207, 7.523], [0.325, 6.057, 6.567], [8.242, 3.777, 0.507], [8.808, 10.562, 8.812], [6.707, 6.282, 5.481], [4.97, 0.803, 3.294], [6.226, 2.059, 5.722], [6.739, 10.03, 6.527], [1.069, 0.622, 5.986], [1.516, 1.781, 10.055], [4.187, 0.77, 6.032], [9.135, 7.4, 2.677], [8.451, 3.023, 8.59], [6.425, 1.363, 8.508], [1.174, 1.313, 3.098], [5.804, 2.657, 1.163], [9.57, 6.033, 0.205], [10.297, 9.505, 4.061], [5.229, 8.97, 4.986], [2.518, 4.243, 10.623], [8.604, 1.352, 6.66], [9.346, 8.57, 0.264], [2.686, 9.77, 3.656], [10.023, 7.829, 8.527], [0.326, 3.93, 8.995], [9.819, 2.086, 4.335], [4.105, 5.185, 1.821], [2.09, 7.361, 8.411], [7.662, 2.917, 3.124], [7.134, 9.505, 10.135], [3.936, 2.276, 9.791], [4.004, 7.627, 9.927], [8.253, 8.262, 5.3], [4.801, 3.143, 7.344], [2.979, 9.068, 6.478], [3.227, 2.693, 1.848], [1.622, 6.341, 0.524], [5.181, 9.418, 8.605], [7.396, 7.936, 7.856], [7.35, 0.541, 4.117], [6.803, 5.463, 2.225], [4.772, 7.107, 7.185], [5.126, 3.593, 3.954]], "Te": [[8.428, 4.473, 2.248], [8.381, 5.587, 6.154], [8.537, 8.951, 3.587], [9.689, 1.578, 8.294], [0.643, 7.807, 7.164]], "Ti": [[10.47, 7.18, 1.379], [6.533, 1.539, 2.387], [0.955, 2.112, 4.857], [8.815, 10.386, 0.254], [3.135, 0.662, 10.212], [6.502, 8.007, 6.299], [2.607, 0.467, 6.932], [0.563, 1.614, 1.033], [5.407, 8.895, 10.612], [2.041, 3.305, 8.949], [4.669, 5.082, 7.378], [6.703, 2.909, 7.423], [5.687, 6.239, 0.978], [0.963, 9.913, 2.782], [3.759, 8.39, 8.073], [3.222, 8.3, 4.668], [4.12, 5.161, 3.723], [3.142, 1.245, 2.866], [4.437, 2.839, 5.457], [0.729, 5.54, 4.665], [9.32, 4.484, 9.737], [4.369, 3.532, 0.492], [2.911, 6.072, 9.88], [5.7, 0.093, 5.1], [6.875, 10.313, 8.347], [8.418, 7.375, 9.498], [8.201, 2.016, 4.982], [1.745, 4.748, 1.756]]}}, "structure_relaxed_by_dft": {"cubic_cell_side_angstrom": 10.634, "positions_angstrom": {"O": [[6.427, 4.698, 7.848], [4.522, 10.458, 0.439], [0.437, 5.831, 2.62], [9.433, 5.448, 4.533], [1.763, 7.25, 4.777], [9.705, 1.457, 10.426], [2.999, 4.932, 8.318], [4.819, 5.163, 10.162], [2.143, 0.318, 1.25], [10.168, 0.034, 1.639], [2.708, 10.322, 8.694], [5.348, 7.943, 1.536], [7.534, 0.474, 1.442], [3.971, 4.765, 5.7], [8.568, 5.657, 8.68], [2.328, 4.78, 3.556], [4.255, 6.951, 3.956], [7.939, 3.757, 5.972], [0.884, 3.869, 5.385], [6.851, 6.912, 10.363], [0.469, 3.398, 1.522], [2.902, 2.203, 4.486], [1.034, 8.475, 1.81], [2.317, 2.197, 7.533], [0.348, 6.09, 6.539], [8.246, 3.75, 0.52], [8.798, 10.549, 8.825], [6.697, 6.229, 5.564], [4.985, 0.813, 3.322], [6.246, 2.055, 5.708], [6.77, 10.019, 6.529], [1.093, 0.626, 5.951], [1.505, 1.794, 10.071], [4.205, 0.768, 6.029], [9.127, 7.402, 2.671], [8.474, 2.988, 8.612], [6.421, 1.343, 8.488], [1.173, 1.294, 3.099], [5.804, 2.676, 1.166], [9.564, 5.991, 0.22], [10.246, 9.489, 4.069], [5.24, 8.964, 5.026], [2.514, 4.258, 0.0], [8.612, 1.363, 6.677], [9.341, 8.562, 0.248], [2.69, 9.78, 3.654], [10.037, 7.832, 8.517], [0.327, 3.933, 9.011], [9.838, 2.14, 4.335], [4.112, 5.194, 1.815], [2.078, 7.369, 8.4], [7.67, 2.943, 3.136], [7.099, 9.539, 10.184], [3.916, 2.306, 9.777], [3.983, 7.65, 9.945], [8.206, 8.202, 5.264], [4.784, 3.13, 7.298], [2.985, 9.074, 6.479], [3.232, 2.657, 1.824], [1.591, 6.36, 0.494], [5.177, 9.422, 8.62], [7.392, 7.975, 7.89], [7.375, 0.55, 4.14], [6.813, 5.448, 2.199], [4.77, 7.115, 7.199], [5.144, 3.604, 3.915]], "Te": [[8.443, 4.48, 2.237], [8.419, 5.588, 6.14], [8.505, 8.935, 3.574], [9.696, 1.552, 8.319], [0.647, 7.828, 7.161]], "Ti": [[10.44, 7.211, 1.34], [6.536, 1.571, 2.402], [0.968, 2.131, 4.847], [8.802, 10.387, 0.271], [3.106, 0.69, 10.212], [6.483, 7.996, 6.294], [2.62, 0.466, 6.921], [0.564, 1.596, 1.06], [5.37, 8.946, 0.006], [2.052, 3.311, 8.945], [4.68, 5.051, 7.386], [6.71, 2.893, 7.441], [5.695, 6.25, 0.962], [0.94, 9.902, 2.815], [3.757, 8.388, 8.085], [3.241, 8.31, 4.661], [4.131, 5.179, 3.716], [3.15, 1.216, 2.849], [4.459, 2.845, 5.412], [0.75, 5.556, 4.636], [9.321, 4.466, 9.742], [4.372, 3.543, 0.489], [2.898, 6.084, 9.887], [5.723, 0.107, 5.117], [6.88, 10.283, 8.357], [8.411, 7.358, 9.457], [8.221, 2.033, 4.998], [1.726, 4.761, 1.749]]}}, "run_times": ["melt and quench on the learned potential PET-MAD-S 1.6 (with VASP's single points, to correct its pressure), 6 runs (99 to 102 atoms): 6,008 to 6,416 s each on 4 vCPUs (AMD EPYC).", "r²SCAN+rVV10 relaxation in VASP, 6 runs (99 to 102 atoms): 1,120 to 1,719 s each on 16 vCPUs (AMD EPYC, Intel Xeon).", "r²SCAN response to a field in VASP, 4 runs (99 to 102 atoms): 1,693 to 2,432 s each on 16 vCPUs (AMD EPYC).", "r²SCAN+rVV10 force constants in VASP, 4 runs (99 to 102 atoms): 507 to 898 s each on 16 vCPUs (AMD EPYC).", "r²SCAN+rVV10 elastic constants in VASP, 6 runs (99 to 102 atoms): 901 to 1,872 s each on 16 vCPUs (AMD EPYC).", "HSE06 levels in VASP, 4 runs (99 to 102 atoms): 184 to 303 s each on 16 vCPUs (AMD EPYC, Intel Xeon).", "r²SCAN optical spectrum in VASP, 4 runs (99 to 102 atoms): 750 to 967 s each on 16 vCPUs (AMD EPYC)."]}